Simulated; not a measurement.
{"formula": "Sr2CoO3Cl", "space_group": "P2_1/m", "property": "band gap", "method": {"name": "HSE06, without phonons or spin–orbit coupling", "program": "dft", "known_error": "In our tests on 44 magnetic insulators of 3d metals, HSE06 missed the measured gap, mostly an edge of absorption, by 0.7 eV on average, and was usually too wide."}, "notes": ["Whether the gap is direct is judged in the zone of the magnetic cell, which is twice as large as the crystal's primitive cell and folds its bands.", "Excitations within a partly filled d shell can absorb light far below this gap.", "The remaining notes are on the crystal's structure and ground state.", "A real form can lie above another if it is made at high pressure or temperature. DFT can also misrank two forms, as r²SCAN puts rutile above anatase, and hcp Co above bcc.", "r²SCAN+U can choose the wrong magnetic order, or give one to a crystal that really has none.", "With a U, an order of the d orbitals can distort a crystal far more than it really does."], "structure": {"cell": {"a": 3.866, "b": 3.973, "c": 14.305, "beta": 90.62}, "sites": [["Sr", "2e", 0.2423, 0.25, 0.342], ["Sr", "2e", 0.2432, 0.25, 0.0987], ["Co", "2e", 0.2637, 0.25, 0.797], ["O", "2e", 0.2387, 0.25, 0.9258], ["O", "2e", 0.7365, 0.25, 0.2252], ["O", "2e", 0.7548, 0.25, 0.7702], ["Cl", "2e", 0.2532, 0.25, 0.5771]], "relaxed_in": "r²SCAN+U (U = 2.3 eV on Co)", "starting_structure": "a measured one from the Crystallography Open Database"}, "values": {"band_gap_eV": 2.88, "gap_type": "indirect", "least_direct_gap_eV": 2.92, "sizes_of_the_largest_moments_within_atomic_spheres_μB": {"Co": 2.88, "O": 0.26}}, "measured": ["Measured on Sr2CoClO3 (P4/nmm): ordered moment 2.82 μB (for Co, at 3 K, by neutron diffraction, on a powder)."], "ground_state": {"method": "r²SCAN+U", "program": "dft", "energy_above_hull_meV_per_atom": 7, "band_gap_eV": 1.48, "magnetic_order": "antiferromagnetic"}, "notes_on_the_results": {"notes": ["The remaining notes are on the crystal's structure and ground state.", "The crystal's relaxation began in space group P4/nmm with 14 atoms in the primitive cell, and didn't keep that symmetry.", "The crystal lies 7 meV per atom above another structure of this formula, one from our own calculations in space group Ibca."]}, "run_times": {"this_property": ["HSE06 single point with band energies (28 atoms, 16 k-points, bands at 4 k-points, spin-polarised): 78 s on 16 vCPUs (AMD EPYC)."]}}